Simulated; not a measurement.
{"material": "amorphous SiO₂/largely crystalline HfO₂ with an oxide layer of 75% Ag and 25% Mo", "family": "dipole layers between amorphous silica and largely crystalline hafnia", "design": {"dopant": "Mo", "codopant": "Ag", "share": 75}, "added_cations_1e14_per_cm2": {"Ag": 5.44, "Mo": 1.81}, "method": "Learned potentials made this structure. NEP89 quenched the two films, and PET-MAD relaxed them, and then, with every mass set to 25 u, melted the middle of the stack at 5000 K, held it at 3200 K for 4.5 ps, cooled it to 1400 K in 9 ps and then to 100 K, and relaxed it. r²SCAN at 500 eV (PAW, Γ point, dipole correction) then relaxed it for up to 12 steps, towards 0.12 eV/Å. Atoms tagged 0 stayed where the potentials put them, and those tagged 2 moved as one body. The undoped stacks' and crystalline oxides' values were calculated beforehand in the DFT code, with the same PAW files. A threshold shift is the vacuum step of a blank, which is the same stack with a layer of HfO₂, less this stack's.", "check_against_measurements": "This method missed its check: for six elements, differences between mean shifts were 0.32 V off, where 0.25 was allowed and predicting no change gives 0.44. That supports a large change's direction, and not its size. The other quantities are unchecked. No measured shift was compared for Ag. No measured shift was compared for Mo.", "limits": "There is no silicon channel, gate metal or fixed charge, and the layer was put at the interface by hand. The potentials have no explicit long-range electrostatics. PET-MAD's energies favour large dipoles more than r²SCAN's do, so it probably exaggerates differences between layers. The slab's free faces can set its gap. The melt's height is fixed by an assumed volume for each oxide, which the added thickness mostly repeats.", "note": "This is one small glass. Its step scatters from glass to glass by 0.6 to 1.2 V, depending on the layer, so only the mean of many is a prediction. A state's shares are as the DFT code divides it among the atoms, and another division would give other shares.", "zero_of_the_shifts": "The blank only adds HfO₂ to HfO₂, which should shift nothing, yet its vacuum step lies 0.26 ± 0.05 V from that of the stack with no layer, for an unknown cause. So the zero of these shifts is unsure by about that much, and those from the blank were mostly more negative than the measured ones.", "threshold_shift_of_all_cells_V": {"mean": -0.892, "standard_error": 0.084, "cells": 124, "mean_from_the_stack_with_no_layer": -0.617}, "r2SCAN": {"vacuum_step_hafnia_less_silica_eV": -0.977, "slab_gap_eV": 2.144, "highest_filled_state_shares": {"O": 0.42, "Si": 0.0, "Hf": 0.03, "Ag": 0.55, "Mo": 0.0}, "lowest_empty_state_shares": {"O": 0.37, "Si": 0.01, "Hf": 0.03, "Ag": 0.23, "Mo": 0.35}, "threshold_shift_V": -0.583, "largest_force_left_eV_per_angstrom": 0.094, "dopants": {"Ag": {"effective_coordination_number": 3.45, "oxygen_bond_angstrom": 2.315, "share_of_its_oxygens_on_Si": 0.11, "share_of_its_oxygens_on_Hf": 0.67}, "Mo": {"effective_coordination_number": 3.82, "oxygen_bond_angstrom": 1.782, "share_of_its_oxygens_on_Si": 0.25, "share_of_its_oxygens_on_Hf": 0.25}}, "Si_O_Si_bridges": 46, "oxygens_on_one_Si": 4, "O_O_bonds": 0}, "structure_from_the_learned_potentials": {"cell_angstrom": [10.5, 10.5, 29.0], "elements": "O O Si O O O O Si Si O O Si O O O Si O O Si Si Si O O Si O O O Si O O Si Si O O O O O Si Si O O O Si Si O O Si O O Si O O O O O O O O O Si O Si Si O O O O Si Si O O Si O Hf O Hf O Hf Hf O O Hf Hf O O O O Hf O O O O O O O Hf O Hf O Hf O Hf O O Hf O O Hf O O O Hf O Hf O O O O O Hf O O O Hf O O O O Hf Hf O Hf Hf Hf O O O Hf O O O O O Hf Ag O O Mo Ag O Ag O Mo O Ag O Ag Ag O O O", "tags": "01110100010100111001001000001100110001001010111011101010000110101111011111221112112122221122211211111212211122222222111112111212122112122221122211111111111111111", "positions_angstrom": [[2.293, 9.936, 7.133], [7.786, 0.565, 9.969], [4.641, 7.401, 11.905], [2.621, 4.926, 10.933], [10.026, 10.475, 7.338], [5.778, 7.104, 13.041], [7.614, 9.796, 6.03], [3.198, 8.731, 6.539], [0.568, 2.601, 8.606], [3.066, 9.779, 14.151], [9.346, 1.275, 5.242], [3.069, 9.919, 12.484], [1.461, 1.271, 8.614], [9.196, 4.045, 5.373], [5.49, 2.576, 11.816], [6.662, 6.076, 9.782], [9.924, 5.3, 16.262], [6.15, 9.936, 8.185], [1.002, 10.329, 8.033], [6.724, 3.595, 11.601], [3.392, 6.002, 7.415], [3.493, 7.612, 7.692], [8.084, 2.687, 11.506], [0.441, 7.893, 5.739], [5.853, 1.203, 6.224], [0.282, 7.858, 7.38], [1.754, 5.787, 7.482], [6.083, 5.442, 6.681], [8.23, 6.501, 10.386], [5.1, 0.436, 10.376], [0.398, 6.431, 8.191], [9.341, 2.633, 6.162], [6.554, 4.517, 10.259], [3.6, 2.664, 10.051], [2.081, 8.043, 5.467], [0.166, 2.857, 7.064], [4.703, 9.292, 6.057], [2.946, 4.069, 9.616], [6.062, 10.117, 6.569], [10.09, 9.16, 5.158], [1.95, 4.846, 13.582], [6.029, 2.026, 8.684], [1.948, 5.676, 12.227], [9.2, 10.286, 5.933], [0.787, 9.54, 9.465], [1.44, 3.819, 9.102], [0.271, 9.698, 10.995], [9.614, 5.577, 7.595], [9.976, 0.594, 11.326], [4.368, 1.697, 11.085], [9.735, 2.445, 9.52], [6.267, 6.156, 8.124], [3.145, 6.841, 12.298], [4.55, 5.86, 6.214], [1.561, 9.569, 12.003], [10.116, 6.56, 5.227], [7.469, 5.895, 5.908], [5.995, 3.833, 6.685], [8.076, 2.392, 7.142], [6.304, 0.564, 9.328], [4.269, 8.992, 11.919], [9.087, 5.544, 6.018], [8.89, 1.59, 10.598], [3.85, 4.76, 8.385], [9.753, 8.462, 11.31], [0.321, 6.172, 12.046], [5.442, 6.93, 10.526], [9.792, 6.882, 10.938], [6.465, 2.39, 7.167], [9.764, 9.105, 16.062], [0.333, 6.641, 9.723], [6.275, 5.795, 13.89], [0.816, 7.462, 18.577], [8.187, 0.709, 19.74], [4.679, 0.528, 21.833], [8.171, 1.789, 23.412], [4.553, 2.668, 17.775], [1.326, 5.901, 19.732], [2.87, 3.189, 18.621], [6.417, 2.94, 23.841], [6.512, 7.116, 20.052], [4.793, 6.842, 16.539], [9.917, 4.375, 22.31], [9.565, 2.754, 16.415], [4.678, 5.777, 21.828], [9.924, 0.499, 23.786], [1.168, 0.533, 21.828], [4.673, 7.037, 23.409], [9.282, 3.708, 14.0], [8.499, 7.412, 18.593], [9.927, 8.19, 23.839], [8.174, 8.505, 22.026], [4.676, 8.504, 22.02], [6.571, 9.874, 20.146], [5.01, 5.387, 17.931], [4.672, 1.789, 23.412], [7.002, 2.006, 18.91], [4.713, 6.219, 19.805], [6.31, 8.106, 16.598], [6.324, 3.594, 17.988], [2.909, 7.462, 16.605], [1.169, 1.79, 23.411], [1.289, 2.111, 18.016], [1.168, 3.257, 22.019], [1.17, 7.04, 23.406], [1.129, 9.963, 18.033], [8.26, 4.445, 18.259], [10.138, 3.448, 18.168], [6.428, 0.499, 23.784], [4.671, 3.251, 22.017], [2.921, 5.748, 23.771], [9.924, 9.627, 22.312], [8.167, 5.783, 21.829], [2.92, 4.37, 22.307], [8.169, 3.256, 22.021], [1.163, 5.78, 21.826], [1.357, 4.63, 18.168], [3.067, 4.672, 20.103], [2.691, 9.813, 20.097], [9.905, 8.862, 18.048], [4.699, 7.964, 18.53], [2.921, 8.187, 23.837], [9.925, 9.88, 20.072], [6.713, 8.538, 18.6], [9.982, 4.934, 20.117], [6.422, 5.748, 23.785], [2.897, 7.154, 19.952], [6.421, 8.189, 23.842], [2.666, 8.614, 18.467], [6.427, 9.623, 22.315], [8.179, 0.532, 21.83], [1.169, 0.75, 19.659], [8.078, 5.764, 19.736], [6.42, 4.374, 22.312], [9.817, 2.001, 19.585], [9.919, 2.941, 23.839], [2.921, 0.498, 23.779], [8.173, 7.037, 23.413], [2.92, 2.939, 23.837], [5.109, 5.643, 14.995], [2.709, 1.994, 20.117], [1.174, 8.507, 22.015], [9.918, 5.749, 23.781], [2.924, 9.623, 22.312], [1.209, 8.756, 15.173], [3.671, 10.134, 17.111], [3.371, 0.983, 12.156], [3.832, 0.406, 15.519], [9.819, 0.738, 15.943], [5.517, 0.608, 15.186], [1.076, 3.026, 14.576], [6.6, 4.574, 12.873], [8.641, 4.432, 15.412], [2.935, 1.878, 15.399], [4.764, 0.862, 19.506], [7.7, 5.946, 14.687], [7.435, 9.836, 15.577], [1.639, 5.927, 15.488], [8.14, 10.0, 18.089], [7.064, 3.676, 16.092], [6.335, 4.59, 20.06]]}, "structure_after_r2SCAN": {"cell_angstrom": [10.5, 10.5, 29.0], "elements": "O O Si O O O O Si Si O O Si O O O Si O O Si Si Si O O Si O O O Si O O Si Si O O O O O Si Si O O O Si Si O O Si O O Si O O O O O O O O O Si O Si Si O O O O Si Si O O Si O Hf O Hf O Hf Hf O O Hf Hf O O O O Hf O O O O O O O Hf O Hf O Hf O Hf O O Hf O O Hf O O O Hf O Hf O O O O O Hf O O O Hf O O O O Hf Hf O Hf Hf Hf O O O Hf O O O O O Hf Ag O O Mo Ag O Ag O Mo O Ag O Ag Ag O O O", "tags": "01110100010100111001001000001100110001001010111011101010000110101111011111221112112122221122211211111212211122222222111112111212122112122221122211111111111111111", "positions_angstrom": [[2.293, 9.936, 7.133], [7.832, 0.543, 9.911], [4.642, 7.405, 11.84], [2.641, 4.948, 10.906], [10.026, 10.475, 7.338], [5.813, 7.204, 12.961], [7.614, 9.796, 6.03], [3.198, 8.731, 6.539], [0.568, 2.601, 8.606], [3.205, 9.756, 14.046], [9.346, 1.275, 5.242], [3.099, 9.917, 12.394], [1.461, 1.271, 8.614], [9.196, 4.045, 5.373], [5.464, 2.652, 11.814], [6.684, 6.053, 9.767], [10.073, 5.396, 16.034], [6.15, 9.936, 8.185], [1.002, 10.329, 8.033], [6.742, 3.605, 11.556], [3.392, 6.002, 7.415], [3.493, 7.612, 7.692], [8.059, 2.639, 11.488], [0.441, 7.893, 5.739], [5.853, 1.203, 6.224], [0.282, 7.858, 7.38], [1.754, 5.787, 7.482], [6.083, 5.442, 6.681], [8.237, 6.498, 10.397], [5.171, 0.47, 10.409], [0.398, 6.431, 8.191], [9.341, 2.633, 6.162], [6.612, 4.478, 10.179], [3.606, 2.659, 10.014], [2.081, 8.043, 5.467], [0.166, 2.857, 7.064], [4.703, 9.292, 6.057], [2.946, 4.069, 9.606], [6.062, 10.117, 6.569], [10.09, 9.16, 5.158], [1.985, 4.818, 13.545], [6.029, 2.026, 8.684], [1.973, 5.672, 12.214], [9.2, 10.286, 5.933], [0.786, 9.535, 9.456], [1.437, 3.819, 9.102], [0.273, 9.694, 10.986], [9.614, 5.577, 7.595], [9.982, 0.588, 11.319], [4.389, 1.728, 11.066], [9.738, 2.451, 9.518], [6.267, 6.156, 8.124], [3.17, 6.839, 12.299], [4.55, 5.86, 6.214], [1.568, 9.575, 11.983], [10.116, 6.56, 5.227], [7.469, 5.895, 5.908], [5.995, 3.833, 6.685], [8.076, 2.392, 7.142], [6.332, 0.567, 9.32], [4.243, 8.983, 11.74], [9.087, 5.544, 6.018], [8.9, 1.577, 10.583], [3.85, 4.76, 8.385], [9.76, 8.46, 11.311], [0.347, 6.174, 12.034], [5.434, 6.868, 10.487], [9.801, 6.877, 10.943], [6.465, 2.39, 7.167], [9.878, 9.204, 15.852], [0.331, 6.653, 9.716], [6.358, 5.886, 13.773], [0.976, 7.585, 18.39], [8.355, 0.822, 19.505], [4.85, 0.647, 21.6], [8.342, 1.909, 23.179], [4.727, 2.774, 17.538], [1.498, 6.009, 19.502], [3.042, 3.308, 18.378], [6.588, 3.06, 23.608], [6.682, 7.22, 19.82], [4.921, 6.963, 16.364], [10.088, 4.495, 22.077], [9.743, 2.87, 16.183], [4.849, 5.897, 21.595], [10.095, 0.618, 23.553], [1.339, 0.652, 21.596], [4.844, 7.156, 23.176], [9.345, 3.843, 13.766], [8.674, 7.529, 18.384], [10.098, 8.31, 23.606], [8.345, 8.625, 21.793], [4.847, 8.624, 21.788], [6.748, 9.982, 19.922], [5.159, 5.487, 17.724], [4.843, 1.909, 23.179], [7.184, 2.136, 18.691], [4.879, 6.331, 19.588], [6.465, 8.187, 16.389], [6.481, 3.703, 17.763], [3.051, 7.602, 16.426], [1.34, 1.91, 23.178], [1.456, 2.24, 17.768], [1.339, 3.376, 21.786], [1.341, 7.16, 23.173], [1.297, 10.083, 17.795], [8.421, 4.578, 18.006], [10.306, 3.577, 17.93], [6.599, 0.619, 23.551], [4.842, 3.371, 21.784], [3.091, 5.867, 23.538], [10.095, 9.747, 22.08], [8.338, 5.902, 21.596], [3.09, 4.49, 22.074], [8.339, 3.376, 21.788], [1.334, 5.9, 21.593], [1.532, 4.762, 17.919], [3.235, 4.781, 19.871], [2.852, 9.94, 19.883], [10.071, 8.975, 17.841], [4.863, 8.072, 18.33], [3.092, 8.307, 23.604], [10.093, 9.991, 19.836], [6.885, 8.649, 18.379], [10.152, 5.036, 19.873], [6.593, 5.867, 23.552], [3.062, 7.26, 19.742], [6.592, 8.309, 23.61], [2.83, 8.732, 18.28], [6.598, 9.742, 22.082], [8.35, 0.652, 21.598], [1.333, 0.88, 19.417], [8.245, 5.875, 19.503], [6.591, 4.494, 22.079], [9.986, 2.11, 19.333], [10.09, 3.061, 23.606], [3.092, 0.618, 23.546], [8.344, 7.157, 23.18], [3.091, 3.059, 23.604], [5.214, 5.684, 14.881], [2.869, 2.118, 19.872], [1.344, 8.627, 21.782], [10.089, 5.868, 23.548], [3.095, 9.743, 22.079], [1.288, 8.861, 14.955], [3.892, 10.246, 16.961], [3.372, 0.989, 12.093], [4.023, 0.446, 15.335], [9.91, 0.844, 15.745], [5.688, 0.618, 14.913], [1.194, 3.023, 14.643], [6.666, 4.661, 12.76], [8.76, 4.566, 15.19], [3.171, 1.934, 15.197], [4.927, 0.96, 19.265], [7.804, 6.091, 14.502], [7.623, 9.783, 15.201], [1.791, 6.04, 15.388], [8.304, 10.118, 17.86], [7.223, 3.757, 15.868], [6.511, 4.7, 19.83]]}, "run_times": ["melt and quench of 2 cells with the learned potential PET-MAD, 64 runs (161 atoms): 1,907 to 6,423 s each on 4 vCPUs (AMD EPYC, Intel Xeon).", "r²SCAN relaxation, 124 runs (161 atoms): 119 to 1,151 s each on 16 vCPUs (AMD EPYC, Intel Xeon).", "HSE06 single point, 4 runs (161 atoms): 482 to 932 s each on 16 vCPUs (AMD EPYC, Intel Xeon)."]}